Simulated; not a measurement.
{"formula": "NiGa5", "space_group": "I4/mcm", "property": "relaxed structure and formation energy", "method": {"name": "r²SCAN", "program": "dft", "known_error": "On alloys and other crystals with few anions or none in our tests, it missed measured formation enthalpies by 0.05 eV per atom and volumes by 1.5% on average. Its competing phases and elements may have used one too. Put on one zero, their energies agreed within 0.13 meV per atom in nine of ten, but about one magnetic run in fifty ended in another state."}, "notes": ["A learned potential took the relaxation's first steps, and DFT finished it. No distortion of lower symmetry was looked for, except any that an order of spins or orbitals brings, so the crystal may be unstable against one.", "The hull is built from a list of measured and predicted phases of these elements, in the same method. Most of those were relaxed by a learned potential and then loosely by DFT, which in a few left the potential's cell as it was.", "In our tests the cohesive energies of 22 transition metals missed by 0.4 eV per atom on average, and a compound carries its elements' errors in proportion.", "The states at the Fermi level are averaged over about 0.1 eV.", "A label such as Ga1 counts that element's sites, in the structure's order.", "The formation energy is relative to ferromagnetic fcc Ni and α-Ga.", "Our list of phases has no other structure of this formula, so none was compared."], "structure": {"cell": {"a": 6.276, "c": 9.604}, "sites": [["Ni", "4a", 0, 0, 0.25], ["Ga", "4c", 0, 0, 0], ["Ga", "16l", 0.1505, 0.6505, 0.1431]], "relaxed_in": "r²SCAN", "before_relaxation": {"source": "a calculated one from the Materials Project", "space_group": "I4/mcm", "cell": {"a": 6.281, "c": 9.578}, "sites": [["Ni", "4a", 0, 0, 0.25], ["Ga", "4c", 0, 0, 0], ["Ga", "16l", 0.1503, 0.6503, 0.1432]]}}, "values": {"formation_energy_eV_per_atom": -0.152, "energy_above_hull_meV_per_atom": 35, "cohesive_energy_eV_per_atom": 3.29, "band_gap_eV": 0.0, "states_at_fermi_level_per_eV_per_atom": 0.21, "unenhanced_sommerfeld_coefficient_mJ_per_K2_per_mol_of_atoms": 0.49, "density_g_per_cm3": 7.15, "volume_Å3_per_atom": 15.76, "magnetic_order": "none", "dimensions_of_bonding": 3, "is_polar": false, "nearest_neighbours_Å": {"Ni–Ga": 2.4}, "neighbours": {"Ni": "10 Ga (2 at 2.40 and 8 at 2.60 Å)", "Ga1": "2 Ni at 2.40 Å (180° apart) and 8 Ga at 2.76 Å", "Ga2": "2 Ni at 2.60 Å and 7 Ga at 2.67 to 2.79 Å"}, "lowest_mixture_of_other_formulas": [{"formula": "Ni3Ga7", "space_group": "R-3m", "share_of_atoms": 0.556, "formation_energy_eV_per_atom": -0.337, "structure_is_from": "our own calculations"}, {"formula": "Ga", "share_of_atoms": 0.444}], "energy_above_that_mixture_meV_per_atom": 35}, "notes_on_the_results": {"notes": ["The relaxed crystal is itself among the listed phases, one from the Materials Project, and the Materials Project or the COD lists a sample in its space group.", "No lower state came from starting with parallel or opposed spins.", "Its electrons could fill whole bands, but these overlap the next by at least 0.95 eV."]}, "run_times": {"relaxation_and_ground_state": ["r²SCAN single point, 8 runs (12 atoms): from 7 s (6×6×6 k-mesh, light settings) to 21 s (200 k-points, spin-polarised, light settings) on 4 vCPUs (AMD EPYC), summing to 1.7 min.", "r²SCAN single point, 4 runs (24 atoms, spin-polarised, light settings): from 10 s (100 k-points) to 13 s (108 k-points) on 16 vCPUs (AMD EPYC), summing to 44 s.", "r²SCAN relaxation, 2 runs (12 atoms): 8 s (200 k-points, 7 steps) and 10 s (8×8×8 k-mesh, 4 steps) on 16 vCPUs (AMD EPYC).", "r²SCAN single point with band energies (12 atoms, 245 k-points, bands at 114 k-points): 9 s on 16 vCPUs (AMD EPYC).", "Together these used 26 vCPU-minutes."]}}